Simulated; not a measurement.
{"series": "Permittivity and gap: perovskite AZrO₃ with 1 Mg for Zr and 2 Ta for Zr in 8 formula units, in the lowest arrangement found, stress-free", "what_changes": "A", "about": "These values are gathered from the members' own records, and the series may have further members that aren't given here. A pair of members is compared in the methods that have both. The methods disagree on it if two put it in opposite orders, each by more than any stated margin, and it's otherwise too close to tell if one is within that margin. Signs are counted likewise. A percentage is null where the mean size is within the margin. Agreement between methods doesn't show that they're right.", "quantities": [{"quantity": "1000 over the mean static permittivity", "methods_and_checks": ["DFT in VASP at 0 K, in small ordered cells, from structures that the learned potential PET-MAD proposed. Each functional has its own relaxations. A ferroelectric cell's permittivity is that of one frozen domain. So a dopant or strain that makes it more polar can lower it here, and yet raise it at room temperature, by bringing the Curie point nearer. No such permittivity has a check against measurements. Of the checks against measurements that bear on such cells, r²SCAN+rVV10 passed 2 and missed 1, as the members' records say. It missed the check of changes with doping and alloying. A doped cell is one arrangement in one shape of cell, either of which can decide the sign of a change."], "members": [{"member": "Ba", "note": "As the cell repeats, its added Mg and Ta atoms form endless sheets of sites under 4 Å apart. Its own record lists a doubt.", "r²SCAN+rVV10": 20.5, "PBEsol": 17.8, "LDA": 20.6}, {"member": "Sr", "note": "As the cell repeats, its added Mg and Ta atoms form endless sheets of sites under 4 Å apart.", "r²SCAN+rVV10": 26.7, "PBEsol": 24.9, "LDA": 27.9}], "agreement": {"margin": 0.4, "all methods": {"on_each_member's_sign": {"agree": 2, "disagree": 0}, "on_each_pair's_order": {"agree": 1, "disagree": 0}}, "PBEsol against r²SCAN+rVV10": {"on_each_member's_sign": {"agree": 2, "disagree": 0}, "on_each_pair's_order": {"agree": 1, "disagree": 0}, "mean_difference": -2.25, "mean_absolute_difference_as_percent_of_the_mean_size": 9.5, "mean_absolute_difference_in_changes_between_members_as_percent_of_their_mean_size": 14.5}, "LDA against r²SCAN+rVV10": {"on_each_member's_sign": {"agree": 2, "disagree": 0}, "on_each_pair's_order": {"agree": 1, "disagree": 0}, "mean_difference": 0.65, "mean_absolute_difference_as_percent_of_the_mean_size": 2.8, "mean_absolute_difference_in_changes_between_members_as_percent_of_their_mean_size": 17.7}}}, {"quantity": "the permittivity between fields of ±1 MV/cm along the most polarisable axis", "methods_and_checks": ["DFT in VASP at 0 K, in small ordered cells, from structures that the learned potential PET-MAD proposed. Each functional has its own relaxations. For such cells it has no check against measurements. A doped cell is one arrangement in one shape of cell, either of which can decide the sign of a change."], "members": [{"member": "Ba", "note": "As the cell repeats, its added Mg and Ta atoms form endless sheets of sites under 4 Å apart. Its own record lists a doubt.", "r²SCAN+rVV10": 48.2, "PBEsol": 55.9, "LDA": 48.7}, {"member": "Sr", "note": "As the cell repeats, its added Mg and Ta atoms form endless sheets of sites under 4 Å apart.", "r²SCAN+rVV10": 39.0, "PBEsol": 42.3, "LDA": 37.4}], "agreement": {"margin": 1.4, "all methods": {"on_each_member's_sign": {"agree": 2, "disagree": 0}, "on_each_pair's_order": {"agree": 1, "disagree": 0}}, "PBEsol against r²SCAN+rVV10": {"on_each_member's_sign": {"agree": 2, "disagree": 0}, "on_each_pair's_order": {"agree": 1, "disagree": 0}, "mean_difference": 5.5, "mean_absolute_difference_as_percent_of_the_mean_size": 12.6, "mean_absolute_difference_in_changes_between_members_as_percent_of_their_mean_size": 47.8}, "LDA against r²SCAN+rVV10": {"on_each_member's_sign": {"agree": 2, "disagree": 0}, "on_each_pair's_order": {"agree": 1, "disagree": 0}, "mean_difference": -0.55, "mean_absolute_difference_as_percent_of_the_mean_size": 2.4, "mean_absolute_difference_in_changes_between_members_as_percent_of_their_mean_size": 22.8}}}, {"quantity": "the gap, in eV", "methods_and_checks": ["DFT in VASP at 0 K, in small ordered cells, from structures that the learned potential PET-MAD proposed. Each functional has its own relaxations, but for the hybrids and any G₀W₀, which are on the r²SCAN+rVV10 structures. Of the checks against measurements that bear on such cells, HSE06 passed 1 and missed none, as the members' records say. A doped cell is one arrangement in one shape of cell, either of which can decide the sign of a change."], "members": [{"member": "Ba", "note": "As the cell repeats, its added Mg and Ta atoms form endless sheets of sites under 4 Å apart. Its own record lists a doubt.", "r²SCAN+rVV10": 3.41, "PBEsol": 2.93, "LDA": 2.94, "HSE06": 4.41, "dielectric-dependent hybrid": 4.76}, {"member": "Sr", "note": "As the cell repeats, its added Mg and Ta atoms form endless sheets of sites under 4 Å apart.", "r²SCAN+rVV10": 3.81, "PBEsol": 3.3, "LDA": 3.28, "HSE06": 4.86, "dielectric-dependent hybrid": 5.32}], "agreement": {"margin": 0.02, "all methods": {"on_each_member's_sign": {"agree": 2, "disagree": 0}, "on_each_pair's_order": {"agree": 1, "disagree": 0}}, "PBEsol against r²SCAN+rVV10": {"on_each_member's_sign": {"agree": 2, "disagree": 0}, "on_each_pair's_order": {"agree": 1, "disagree": 0}, "mean_difference": -0.495, "mean_absolute_difference_as_percent_of_the_mean_size": 13.7, "mean_absolute_difference_in_changes_between_members_as_percent_of_their_mean_size": 7.5}, "LDA against r²SCAN+rVV10": {"on_each_member's_sign": {"agree": 2, "disagree": 0}, "on_each_pair's_order": {"agree": 1, "disagree": 0}, "mean_difference": -0.5, "mean_absolute_difference_as_percent_of_the_mean_size": 13.9, "mean_absolute_difference_in_changes_between_members_as_percent_of_their_mean_size": 15.0}, "HSE06 against r²SCAN+rVV10": {"on_each_member's_sign": {"agree": 2, "disagree": 0}, "on_each_pair's_order": {"agree": 1, "disagree": 0}, "mean_difference": 1.03, "mean_absolute_difference_as_percent_of_the_mean_size": 28.4, "mean_absolute_difference_in_changes_between_members_as_percent_of_their_mean_size": 12.5}, "dielectric-dependent hybrid against r²SCAN+rVV10": {"on_each_member's_sign": {"agree": 2, "disagree": 0}, "on_each_pair's_order": {"agree": 1, "disagree": 0}, "mean_difference": 1.43, "mean_absolute_difference_as_percent_of_the_mean_size": 39.6, "mean_absolute_difference_in_changes_between_members_as_percent_of_their_mean_size": 40.0}}}]}